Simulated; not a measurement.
{"formula": "BaZnP2O7", "space_group": "P-1", "property": "point defect", "of": {"defect": "interstitial Ba"}, "method": {"name": "HSE06 supercell at one k-point, with the atoms held where r²SCAN left them after a search in PBEsol, and corrected for its size", "program": "VASP 6.6.1, with our DFT code for the band gap and the permittivities, and pydefect 0.10.1 for the correction"}, "notes": ["Charges from +2 to 0 were calculated, in a supercell of 88 atoms whose images lie 10.3 Å apart. There, at one mean-value k-point, away from Γ, VASP relaxed seven defect structures with PBEsol, and then, with r²SCAN, the best at each charge that the defect held. A relaxation stops, often at its first step in the second functional, once it is predicted to gain under 4 meV more in the first or 8 meV in the second, and that gain is counted. One that runs out of steps may have up to 50 meV left. The size correction (after Kumagai and Oba) uses a static permittivity of 7.0 to 10.5 by axis.", "The remaining notes are on the crystal's structure and ground state.", "The gap in r²SCAN is typically 20 to 30% too narrow, by our tests."], "caution": "Some of these results are doubtful; see the notes after them.", "structure": {"cell": {"a": 5.311, "b": 7.357, "c": 7.595, "alpha": 102.57, "beta": 92.5, "gamma": 94.11}, "sites": [["Ba", "2i", 0.2018, 0.2765, 0.4317], ["Zn", "2i", 0.2007, 0.1119, 0.8946], ["P", "2i", 0.2972, 0.7689, 0.2855], ["P", "2i", 0.2949, 0.6887, 0.8998], ["O", "2i", 0.0677, 0.8857, 0.2974], ["O", "2i", 0.1112, 0.8447, 0.9061], ["O", "2i", 0.2153, 0.5218, 0.7534], ["O", "2i", 0.2702, 0.6275, 0.0901], ["O", "2i", 0.2951, 0.6521, 0.426], ["O", "2i", 0.4315, 0.2311, 0.1031], ["O", "2i", 0.4559, 0.1087, 0.7033]], "relaxed_in": "r²SCAN", "starting_structure": "a measured one from the Crystallography Open Database"}, "values": {"host_band_gap_eV": 6.51, "stable_charges": [2, 1, 0], "further_charges_may_be_stable": true, "transition_levels": [{"charges": "+2/+1", "above_valence_band_eV": 3.44, "below_conduction_band_eV": 3.07}, {"charges": "+1/0", "above_valence_band_eV": 4.45, "below_conduction_band_eV": 2.06}]}, "ground_state": {"method": "r²SCAN", "program": "our DFT code", "energy_above_hull_meV_per_atom": 0, "magnetic_order": "none"}, "notes_on_the_results": {"notes": ["VASP then ran HSE06 on three of the defect's structures and on the perfect cell, with the atoms held. Those are the states that were stable in r²SCAN or might become so, and the hybrid hasn't tested any other charge. The valence-band top is the perfect cell's highest level, moved by r²SCAN's step from its k-point to the true top, and the gap of 6.5 eV is HSE06's by our DFT code.", "As the Fermi level rises through the gap, the defect's charge goes from +2 to +1, then 0. (+2/+1) lies 3.44 eV above the valence-band top and 3.07 eV below the conduction-band bottom. (+1/0) lies 4.45 eV above the valence-band top and 2.06 eV below the conduction-band bottom. No negative state was found to be stable in the gap.", "Counting from the valence-band top, the study from r²SCAN's energies, in the same gap, has (+2/+1) at 3.22 eV; (+1/0) at 4.47 eV.", "At a charge of +2, it has 8 O at 2.42 to 2.93 Å and 2 P at 2.91 to 2.94 Å, and one O atom has moved 1.1 Å away from it. At a charge of +1, with one unpaired electron and 60% of the atoms' spin on one Zn, it has 6 O at 2.51 to 2.70 Å and 1 Zn at 2.92 Å, and one Zn atom has moved 2.2 Å away from it. At a charge of 0, it has 7 O at 2.51 to 3.05 Å and 1 Zn at 2.94 Å, and one Zn atom has moved 2.6 Å away from it.", "No run was made at a negative charge, since the search stops where PBEsol shows no level of the defect's own for more electrons, so such a state isn't ruled out.", "Only its likeliest places were calculated, so a lower one may have been missed. At a charge of +1 and 0 it has pushed one Zn so far that it may have taken that atom's site, and left that atom as the interstitial. The two may then cost less apart. Only the nearest neighbours are listed, so longer bonds may be left out.", "HSE06 often makes so wide a gap too narrow, by a few tenths of an eV or, in the widest, by over 2 eV, so levels may lie further from one edge or both than is given, and one just inside the true gap may be missed."], "on_the_method": {"known_error": "This sort of defect wasn't checked systematically, but donors' levels deeper than 0.1 eV were 0.3 eV from measured ones on average, and anion vacancies' 0.5 eV."}}, "run_times": {"this_property": ["Our DFT code, r²SCAN single point (22 atoms, 36 k-points): 15 s on 4 vCPUs (AMD EPYC).", "Our DFT code, HSE06 single point with band energies (22 atoms, 24 k-points, bands at 1 k-point): 89 s on 16 vCPUs (AMD EPYC).", "Our DFT code, r²SCAN single point with band energies (22 atoms, 72 k-points, bands at 4 k-points): 10 s on 16 vCPUs (AMD EPYC).", "Our DFT code, r²SCAN DFPT Γ-point phonons, permittivity and Born charges with their ground state (22 atoms, 36 k-points, further k-points of its own for the field's response): 50 s on 16 vCPUs (AMD EPYC).", "pydefect, finite-size charge corrections, 9 runs: 2 to 3 s each on 4 vCPUs, summing to 20 s.", "Its runs, timed or not, include those on the perfect crystal, and the semilocal search for the defect's structures."]}}